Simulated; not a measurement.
{"formula": "IrSI", "space_group": "Pmmn", "property": "electric field gradients and quadrupole couplings", "method": {"name": "r²SCAN+rVV10", "program": "dft", "known_error": "These runs use's own PAW data, which differ from the ground state's."}, "notes": ["The gradients are for atoms at rest. Vzz is the tensor's principal value of largest size. A coupling is the size of eQVzz/h, for the isotope's tabulated quadrupole moment Q (Stone, IAEA, INDC(NDS)-0833, 2021).", "Spin–orbit coupling is left out, which can move the gradients at and beside Ir and I. In our tests it moved some heavy elements' by next to nothing, and Bi's in Bi₂Se₃ by over half.", "The remaining notes are on the crystal's structure and ground state.", "The ground state's two gaps alone don't show whether spin–orbit coupling has inverted the bands."], "caution": "The crystal's structure or ground state is in some doubt; see the notes after the results.", "structure": {"origin_choice": 2, "cell": {"a": 3.711, "b": 4.594, "c": 8.751}, "sites": [["Ir", "2a", 0.25, 0.25, 0.1161], ["S", "2b", 0.25, 0.75, 0.0535], ["I", "2b", 0.25, 0.75, 0.662]], "relaxed_in": "r²SCAN+rVV10", "starting_structure": "a calculated one from the Alexandria database"}, "values": {"sites": {"Ir": {"Vzz_1e21_V_per_m2": 5.16, "asymmetry": 0.45, "Vzz_axis": "along c", "isotope": "191Ir", "quadrupole_coupling_size_MHz": 102, "highest_NQR_line_MHz": 52.6}, "S": {"Vzz_1e21_V_per_m2": -2.44, "asymmetry": 0.08, "isotope": "33S", "quadrupole_coupling_size_MHz": 4.09, "highest_NQR_line_MHz": 2.05}, "I": {"Vzz_1e21_V_per_m2": -56.9, "asymmetry": 0.06, "isotope": "127I", "quadrupole_coupling_size_MHz": 947, "highest_NQR_line_MHz": 284}}}, "ground_state": {"method": "r²SCAN+rVV10", "program": "dft", "energy_above_hull_meV_per_atom": 73, "magnetic_order": "none"}, "notes_on_the_results": {"notes": ["By Löwdin's projections in the DFT code, Ir's d orbitals hold 7.89 electrons, and dxy + dx²−y² − (dxz + dyz)/2 − dz² is −0.03, with z along the axis of Vzz. These counts move charge from anions to cations, so they compare only between sites with like neighbours, and to about 0.03 electron. A positive imbalance makes Vzz more positive, but uneven p orbitals, which aren't counted, often outweigh it.", "The gradient at Ir is less sure than the known error says.", "The remaining notes are on the crystal's structure and ground state.", "In r²SCAN+rVV10, a gap as narrow as this crystal's is often half the real one, or less."]}, "run_times": {"this_property": ["r²SCAN+rVV10 single point with electric field gradients (6 atoms, 252 k-points): 19 s on 4 vCPUs (Intel Xeon).", "r²SCAN+rVV10 single point (6 atoms, 252 k-points): 15 s on 4 vCPUs (Intel Xeon).", "Together these used 2.3 vCPU-minutes."]}}